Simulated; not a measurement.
{"material": "amorphous Hf₄₄Y₃₁Al₂₅ oxide", "family": "amorphous high-κ oxides", "design": {"base": "Hf", "second": "Y", "second_percent": 31, "third": "Al", "third_percent": 25, "fourth": null, "fourth_percent": 0, "nitrogen": 0}, "nominal_atomic_percent": {"Al": 9.19, "Hf": 16.18, "O": 63.24, "Y": 11.4}, "method": "One cell of this glass, which learned potentials quenched from the melt and DFT then relaxed. One cell's values scatter about the glass's. Springs kept the hot anions from pairing. So fast a quench leaves more disorder than a real glass has, and the composition may really crystallise or unmix. VASP then calculated the cells in r²SCAN+rVV10 at one k-point, without spin. A cell counts as relaxed if no force is over 0.15 eV/Å. A learned potential proposes how the ions follow a strain or a field, and directions in which it slides are pinned. That can leave one cell's modulus a fifth too high. The moduli are Voigt's averages, an upper bound. Neighbours are counted within 1.32 times the cation's usual distance to its three nearest anions, and their means are over the cations. The mean bond length averages each kind of bond's median. The formation energy is from the elements' crystals and molecules, whose runs had their own cutoff and k-meshes, with no correction. The electrons' responses are plain r²SCAN's. The spectrum is of independent electrons on a finer mesh, with the empty bands raised by HSE06's shift. Tauc's line is fitted where α is 30,000 to 200,000 per cm, and no gap is given where it ends well below the cells' lowest transitions. The index is at 633 nm, from ε∞ in a finite field, with that spectrum's dispersion.", "check_against_measurements": {"summary": "Against measurements on dense films and bulk glasses of oxides and oxynitrides, this method's mean error, and its root-mean-square error in a change, were: density 1% low and 5% (45 cases); Young's modulus 18% low and 21% (29 cases); index 1% high and 3% (34 cases); dielectric constant κ 3% low and 37% (76 cases); Tauc gap 13% low and 23% (31 cases, and 1 with no value). Over amorphous materials of all sorts, they were 1% high and 2% for 50 bond lengths, and 1% high and 13% for 53 coordination numbers. No formation energy or thermal conductivity was compared.", "properties": {"density": {"bar": "met", "least_change_taken_as_resolved": "12%"}, "Young's modulus": {"bar": "missed, with an error in a change of 21% (23% among films), against a bar of 11% and 64% for predicting no change", "least_change_taken_as_resolved": "26%"}, "refractive index": {"bar": "missed, with an error in a change of 4.1% among films, against a bar of 3.5% and 19% for predicting no change", "least_change_taken_as_resolved": "7%"}, "dielectric constant κ": {"bar": "missed, with an error in a change of 37% (45% among films), against a bar of 15% and 90% for predicting no change", "least_change_taken_as_resolved": "57%"}, "Tauc gap": {"bar": "missed, with an error in a change of 23%, against a bar of 9% and 39% for predicting no change", "least_change_taken_as_resolved": "26%"}, "mean bond length": {"bar": "missed, with an error in a change of 2.7% among films, against a bar of 2% and 22% for predicting no change", "least_change_taken_as_resolved": "4%"}, "mean coordination number": {"bar": "missed, with an error in a change of 13% (15% among films), against a bar of 10% and 69% for predicting no change", "least_change_taken_as_resolved": "17%"}}}, "atoms_in_the_cell": {"Al": 9, "Hf": 16, "O": 62, "Y": 11}, "density_g_per_cm3": 6.855, "youngs_modulus_gpa": 130.615, "mean_coordination": 5.972, "mean_bond_length_angstrom": 2.12, "formation_energy_ev_per_atom": -3.686, "static_dielectric_constant": 15.731, "refractive_index": 1.964, "tauc_gap_ev": 5.887, "bulk_modulus_gpa": 126.833, "shear_modulus_gpa": 49.164, "electronic_dielectric_constant": 3.761, "hse06_gap_between_levels_at_gamma_ev": 5.617, "failures": [], "structure_from_the_learned_potential": {"cubic_cell_side_angstrom": 10.724, "positions_angstrom": {"Al": [[5.154, 4.468, 6.509], [9.086, 8.261, 5.569], [8.24, 5.081, 5.348], [4.262, 3.594, 1.668], [9.524, 8.366, 9.938], [10.103, 3.354, 7.236], [1.754, 6.703, 9.615], [3.961, 1.185, 10.584], [5.003, 2.05, 3.746]], "Hf": [[5.251, 9.827, 4.145], [1.317, 9.22, 0.819], [1.327, 4.286, 0.889], [4.501, 8.769, 10.347], [10.44, 3.507, 3.731], [4.445, 0.315, 7.519], [10.06, 6.879, 2.107], [0.04, 0.83, 5.724], [4.883, 5.601, 9.757], [2.701, 2.99, 5.213], [8.315, 0.049, 7.818], [1.112, 9.111, 7.613], [6.995, 0.045, 10.675], [6.274, 7.564, 2.198], [0.933, 8.666, 4.295], [9.575, 5.008, 9.561]], "O": [[9.767, 9.869, 4.83], [9.827, 4.318, 5.738], [8.355, 4.266, 3.77], [8.177, 1.31, 9.468], [1.155, 1.866, 4.341], [3.13, 2.497, 0.744], [5.307, 6.237, 6.396], [7.016, 4.299, 6.334], [0.003, 7.904, 6.309], [5.035, 3.122, 5.243], [8.557, 3.845, 0.243], [8.236, 6.718, 5.831], [5.7, 1.556, 10.69], [5.581, 5.849, 2.928], [7.048, 8.944, 3.596], [1.364, 7.513, 2.425], [8.052, 6.625, 1.749], [9.023, 6.896, 9.125], [3.408, 2.936, 3.304], [2.772, 5.193, 9.723], [3.387, 1.485, 6.341], [3.04, 4.938, 1.694], [9.338, 1.756, 4.257], [2.363, 7.338, 5.031], [9.127, 1.704, 6.768], [9.988, 8.541, 0.938], [6.064, 9.312, 0.978], [6.479, 0.872, 4.154], [7.984, 9.071, 6.779], [6.821, 5.454, 9.196], [10.382, 10.508, 7.63], [4.868, 3.969, 8.257], [8.373, 0.616, 1.316], [3.024, 4.533, 6.508], [0.29, 4.82, 8.029], [1.223, 9.973, 2.8], [0.911, 2.483, 6.863], [1.486, 10.048, 5.733], [4.941, 7.47, 8.742], [0.567, 3.317, 10.023], [8.772, 3.694, 8.326], [5.139, 7.02, 0.538], [5.517, 10.119, 9.196], [3.513, 1.468, 8.944], [0.453, 2.668, 1.935], [9.896, 7.559, 3.945], [1.948, 7.11, 7.885], [0.5, 8.616, 9.516], [4.075, 0.523, 3.423], [8.263, 9.495, 9.509], [5.758, 2.919, 2.458], [5.409, 4.228, 0.373], [6.502, 1.063, 7.239], [3.055, 9.556, 8.015], [4.471, 8.309, 3.13], [0.769, 0.335, 0.421], [3.358, 10.344, 0.53], [4.867, 9.536, 6.036], [10.599, 4.977, 2.251], [2.648, 7.88, 10.621], [1.364, 4.497, 4.43], [0.428, 6.004, 10.703]], "Y": [[2.473, 3.345, 8.429], [3.332, 6.453, 3.185], [6.796, 3.164, 9.298], [3.837, 7.705, 6.786], [9.927, 1.775, 0.173], [0.977, 5.813, 6.216], [7.172, 4.483, 1.917], [7.347, 2.302, 5.577], [2.127, 1.175, 2.371], [7.089, 7.07, 7.726], [8.382, 10.7, 3.311]]}}, "structure_relaxed_by_dft": {"cubic_cell_side_angstrom": 10.708, "positions_angstrom": {"Al": [[5.135, 4.468, 6.499], [9.075, 8.246, 5.562], [8.224, 5.071, 5.348], [4.261, 3.589, 1.671], [9.5, 8.36, 9.924], [10.087, 3.353, 7.231], [1.731, 6.7, 9.604], [3.951, 1.187, 10.564], [5.001, 2.03, 3.741]], "Hf": [[5.26, 9.81, 4.149], [1.306, 9.201, 0.817], [1.335, 4.269, 0.873], [4.48, 8.764, 10.321], [10.434, 3.497, 3.721], [4.453, 0.315, 7.508], [10.042, 6.859, 2.09], [0.058, 0.831, 5.718], [4.867, 5.593, 9.75], [2.715, 2.995, 5.197], [8.303, 0.061, 7.802], [1.118, 9.101, 7.606], [6.981, 0.05, 10.665], [6.255, 7.55, 2.188], [0.924, 8.649, 4.288], [9.538, 5.004, 9.552]], "O": [[9.765, 9.849, 4.838], [9.812, 4.304, 5.729], [8.326, 4.231, 3.78], [8.153, 1.305, 9.445], [1.163, 1.87, 4.336], [3.12, 2.507, 0.726], [5.318, 6.235, 6.373], [7.003, 4.286, 6.344], [0.005, 7.902, 6.302], [5.024, 3.118, 5.229], [8.56, 3.835, 0.253], [8.23, 6.705, 5.83], [5.683, 1.555, 10.667], [5.563, 5.826, 2.915], [7.047, 8.924, 3.578], [1.353, 7.51, 2.421], [8.035, 6.612, 1.744], [9.0, 6.898, 9.108], [3.412, 2.928, 3.284], [2.749, 5.186, 9.725], [3.377, 1.493, 6.341], [3.035, 4.927, 1.695], [9.341, 1.74, 4.24], [2.354, 7.329, 5.023], [9.12, 1.702, 6.751], [9.955, 8.533, 0.939], [6.049, 9.293, 0.972], [6.479, 0.857, 4.147], [7.973, 9.065, 6.758], [6.816, 5.443, 9.193], [10.374, 10.502, 7.635], [4.848, 3.973, 8.248], [8.362, 0.625, 1.313], [3.045, 4.549, 6.489], [0.273, 4.83, 8.023], [1.182, 9.968, 2.798], [0.911, 2.492, 6.855], [1.5, 10.032, 5.73], [4.935, 7.449, 8.729], [0.569, 3.309, 9.992], [8.759, 3.67, 8.324], [5.103, 7.014, 0.541], [5.512, 10.115, 9.18], [3.504, 1.461, 8.927], [0.463, 2.657, 1.927], [9.874, 7.542, 3.934], [1.946, 7.1, 7.875], [0.498, 8.585, 9.504], [4.064, 0.511, 3.435], [8.245, 9.486, 9.494], [5.758, 2.896, 2.453], [5.403, 4.218, 0.374], [6.49, 1.086, 7.224], [3.066, 9.534, 8.03], [4.469, 8.291, 3.139], [0.767, 0.332, 0.414], [3.352, 10.336, 0.538], [4.869, 9.52, 6.043], [10.584, 4.959, 2.247], [2.636, 7.866, 10.61], [1.373, 4.497, 4.42], [0.409, 6.001, 10.696]], "Y": [[2.47, 3.331, 8.411], [3.32, 6.437, 3.184], [6.767, 3.151, 9.262], [3.833, 7.682, 6.766], [9.907, 1.777, 0.153], [0.98, 5.805, 6.21], [7.163, 4.464, 1.908], [7.358, 2.314, 5.539], [2.121, 1.165, 2.359], [7.074, 7.074, 7.72], [8.4, 10.671, 3.296]]}}, "run_times": ["melt and quench on the learned potential PET-MAD-S 1.6 (with VASP's single points, to correct its pressure), 6 runs (98 to 103 atoms): 6,679 to 9,343 s each on 4 vCPUs (AMD EPYC).", "r²SCAN+rVV10 relaxation in VASP, 6 runs (98 to 103 atoms): 365 to 808 s each on 16 vCPUs (AMD EPYC, Intel Xeon).", "r²SCAN response to a field in VASP, 4 runs (98 atoms): 866 to 1,777 s each on 16 vCPUs (AMD EPYC, Intel Xeon).", "r²SCAN+rVV10 force constants in VASP, 4 runs (98 atoms): 633 to 809 s each on 16 vCPUs (AMD EPYC).", "r²SCAN+rVV10 elastic constants in VASP, 6 runs (98 to 103 atoms): 913 to 1,233 s each on 16 vCPUs (AMD EPYC, Intel Xeon).", "HSE06 levels in VASP, 4 runs (98 atoms): 189 to 219 s each on 16 vCPUs (AMD EPYC, Intel Xeon).", "r²SCAN optical spectrum in VASP, 4 runs (98 atoms): 614 to 859 s each on 16 vCPUs (AMD EPYC)."]}